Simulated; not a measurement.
{"property": "capture of carriers at a defect's level", "host": "α-quartz SiO₂", "formula": "SiO2", "space_group": "P3_221", "defect": "F on a site of O next to a vacancy of O", "symbol": "F_O–v_O", "level": "(+3/+2)", "method": "Every value is calculated by DFT, and not measured, in our plane-wave PAW DFT code. Each is under its method's name: the screened hybrid HSE06; DD-r²SCAN, which is r²SCAN with a share of 1/ε∞ = 0.417 of unscreened exact exchange; the middle-range hybrid HISS; or plain r²SCAN, whose gap is too narrow. The cell has 144 sites, on r²SCAN's lattice, with one mean-value k-point and smooth cutoffs centred on 510 eV (HSE06 and HISS) and 570 eV (DD-r²SCAN and r²SCAN). Each charge's start came from a search of many sites, shapes and spins in r²SCAN and HSE06, on an earlier build. HSE06 relaxed those starts. To find two states that a downhill path joins, one charge's structure is then given the other charge and relaxed. Each method relaxed both states at those spins, and followed each along the line through the minima, with closed shells kept unpolarised. Lower electronic states were searched for at both minima's structures, and not at the other points. The points take a looser SCF tolerance than the default, which moved a test's energy by under 0.2 meV. Where the carrier leaves its orbital on the defect, the difference of the two curves is extended as a straight line. Levels have Kumagai and Oba's correction (Phys. Rev. B 89, 195205), and count from that method's own band edges. The ions beyond the cell are added, as a second vibration that a point charge displaces, to the relaxation energies, Huang–Rhys factors, light, barriers and cross-sections. Cross-sections follow Alkauskas, Yan and Van de Walle (Phys. Rev. B 90, 075202), on each method's anharmonic curves. All take HSE06's electron–phonon coupling with the bands within 26 meV of the edge, uncorrected for the cell's charge, and a point charge's Sommerfeld factor at HSE06's harmonic mean mass. That analysis is by our own code. There is no spin–orbit coupling, dispersion term, vibrational entropy or narrowing of the gap by vibrations.", "lab_check": {"result": "This kind missed most of the marks that were set before it was compared with measurements. Only its levels passed. The figures are HSE06's, mostly for Si, Ge and GaN, and no gate oxide or silicon nitride was checked.", "levels": "Passed in HSE06 and DD-r²SCAN, and missed in the other two. 55 of 57 were found, and missed by 0.13 eV on average (10% of the gap), and by up to 0.67. DD-r²SCAN's missed by 0.13, HISS's by 0.18 and r²SCAN's by 0.28. Differences within a host missed by 0.14 eV, which is 90% of their mean size, though those over 0.2 eV had the right sign in 93% of pairs. The only three in oxides (Ga₂O₃ and ZnO) were all about 0.4 eV too shallow (34 to 71% of their depth). HSE06's gaps of GaN and AlN are 8% too narrow, and the other hybrids' 5 to 16% too wide. Oxides' gaps may be further off.", "relaxation_energies": "Missed. 20 were too large by 0.17 eV on average (53% of the measured mean), as an offset and not a factor, and the other hybrids' were larger still. In GaN about 0.07 eV of that comes from how the measured ones are defined. Changes within a host were good to 28%, and those over 0.1 eV had the right sign in 96% of pairs. Ten phonon energies were 37% too low, largely as they leave out the ions beyond the cell.", "light": "Missed. All 16 energies were too low, by 0.45 eV on average (17%; DD-r²SCAN's missed by 12% and HISS's by 11%) and by up to 1.3 in ZnO, though changes over 0.2 eV within a host all had the right sign. Ten widths in GaN were within 11% on average, but their order was unreliable.", "cross_sections": "Missed badly. 30 of 44 got a value. The 16 that release under three times their relaxation energy were off by a median factor of 10, and by up to 10⁵. The other 14 were off by a median factor of about 6,000, and by up to 10¹⁰ or more, nearly all too low, as were all 7 at attractive centres.", "barriers": "Missed. The cross-sections' own had a value for only 11, which missed by 0.02 eV on average, or as much as their size. Of the 16 classical barriers on the curves, 8 were under 0.1 eV, and the rest were 0.12 to 2.3 eV. So a high barrier or a small cross-section here doesn't show that the real capture is slow."}, "known_error": "A random sample, of 69 levels of 25 defects, was repeated in HSE06 in a cell about twice as large, at one k-point. In gaps over 2 eV the levels moved by 0.3% of the gap on average, the relaxation energies by 1.5% of their mean and the barriers by 5% of theirs. In narrower gaps those were 1.3%, 7% and 27%, the last mostly in a few cases. Cross-sections typically moved under twofold, but at worst by over 10⁵ (in Ge). By the later, fuller set of those repeats, about one in nine distances between the minima, and one in seven Huang–Rhys factors, moved by 10% or more. Searching 26 crossings in all coordinates changed their barriers by about 20% of their mean, and lowered 5 by over 0.1 eV. In a small cell, VASP's HSE06 repeated 172 sums of the two relaxation energies to 0.3% of their mean in the wider gaps, and to 0.5% in the narrower. In one more it ended in another electronic state, and was 55% higher. A barrier that rests on an extended curve is rough. Searching 61 defects again, with three times the random moves, found a lower state at 7 of their 183 stable charges (4%).", "definitions": "Q is the mass-weighted distance along the straight line from the higher charge's minimum (x = 0) to the lower's (x = 1). A charge's relaxation energy is its energy at the other's structure above its own minimum. Its phonon energy is from the cell's curvature along Q about that minimum, and its Huang–Rhys factor counts the phonons in its relaxation. A barrier on the curves is the least classical energy at which the two states meet, with the carrier at its band's edge. Tunnelling or a crossing off the line can make a real activation energy far lower, and a repulsive centre's field adds to it. Marcus's is (released − λ)²/4λ, for the mean relaxation energy λ, where the two are within twofold. A capture is inverted if it releases more than the final charge's relaxation energy. Light's energies are vertical ones, between the level and that band's edge. They're given where they lie in the gap and both charges keep the carrier on the defect, and don't show that it glows. A width is at half height, for a Gaussian. It takes one vibration along the line for all those in the cell, and so is narrower than they would give wherever soft and stiff ones both take part. A cross-section is for direct capture by many phonons alone, into one final structure, and is the coefficient over √(3kT/m), with the density-of-states mass. It leaves out capture through excited or hydrogen-like states, other vibrations, Auger capture and light, so a real one can be far larger. The carrier is taken to be in its band, though many oxides trap holes by themselves. A host's atom between the sites, with an empty site beside it, has sometimes just swung aside by about 1 Å, with its bonds whole. A small v is a vacancy.", "notes_with_values_in_HSE06_unless_they_name_another_method": ["Some of these results are doubtful; see the notes after them."], "band_gap_eV": {"HSE06": 7.82, "DD-r²SCAN": 10.58, "HISS": 8.97, "r²SCAN": 6.61}, "level_above_valence_band_eV": {"HSE06": 3.23, "DD-r²SCAN": 4.78, "HISS": 3.95, "r²SCAN": 2.25}, "distance_between_the_minima_u½Å": {"HSE06": 9.38, "DD-r²SCAN": 10.06, "HISS": 9.81, "r²SCAN": 9.29}, "longest_move_of_an_atom_Å": {"HSE06": 1.01, "DD-r²SCAN": 1.01, "HISS": 1.01, "r²SCAN": 1.01}, "part_of_each_relaxation_energy_from_ions_beyond_the_cell_eV": 0.33, "states": [{"charge": 3, "net_spin_μB": 0, "structure_in_HSE06": "One Si lies between the sites, with 4 O at 1.58 to 1.82 Å. One F lies on a 2-fold site of O, with 2 Si at 1.74 to 1.76 Å. A 4-fold site of Si is empty, 1.39 Å from the Si and 4.40 Å from the F. A 2-fold site of O is empty, 3.00 Å from the Si and 3.32 Å from the F. The two empty sites are 1.62 Å apart. Those two atoms are 5.49 Å apart. Of the host's other atoms, these have drawn together: O–Si from 3.53 to 1.85 Å and Si–Si from 3.06 to 2.48 Å.", "relaxation_energy_eV": {"HSE06": 2.27, "DD-r²SCAN": 2.38, "HISS": 2.39, "r²SCAN": 2.15}, "phonon_energy_meV": {"HSE06": 33, "DD-r²SCAN": 34, "HISS": 33, "r²SCAN": 32}, "Huang_Rhys_factor": {"HSE06": 62.0, "DD-r²SCAN": 64.0, "HISS": 65.0, "r²SCAN": 59.0}}, {"charge": 2, "net_spin_μB": 1, "structure_in_HSE06": "One Si lies between the sites, with 3 O at 1.62 to 1.64 Å. One Si lies between the sites, with 4 O at 1.58 to 1.81 Å. One F lies on a 2-fold site of O, with 2 Si at 1.72 to 1.75 Å. A 4-fold site of Si is empty, 3.98 Å from the Si, 1.38 Å from the Si and 4.45 Å from the F. A 2-fold site of O is empty, 2.60 Å from the Si, 2.99 Å from the Si and 3.37 Å from the F. A 4-fold site of Si is empty, 1.01 Å from the Si, 4.41 Å from the Si and 3.65 Å from the F.", "relaxation_is_a_rough_one_from_an_extended_curve_in": "HSE06, DD-r²SCAN, HISS and r²SCAN", "relaxation_energy_eV": {"HSE06": 3.73, "DD-r²SCAN": 4.48, "HISS": 4.32, "r²SCAN": 3.5}, "phonon_energy_meV": {"HSE06": 20, "DD-r²SCAN": 20, "HISS": 20, "r²SCAN": 20}, "Huang_Rhys_factor": {"HSE06": 170.0, "DD-r²SCAN": 210.0, "HISS": 200.0, "r²SCAN": 160.0}}], "electron_capture": {"reaction": "F_O–v_O(+3) + e⁻ → F_O–v_O(+2)", "centre": "attractive", "energy_released_eV": {"HSE06": 4.59, "DD-r²SCAN": 5.8, "HISS": 5.02, "r²SCAN": 4.36}, "barrier_rests_on_an_extended_curve_in": "HSE06, DD-r²SCAN, HISS and r²SCAN", "barrier_on_the_curves_eV": {"DD-r²SCAN": "0.3 to 0.8, by where the extension begins", "HISS": 0.07}, "Marcus's_barrier_eV": {"HSE06": 0.21, "DD-r²SCAN": 0.41, "HISS": 0.21, "r²SCAN": 0.21}, "absorbed_light_that_frees_the_carrier_eV": {"HSE06": 6.87, "DD-r²SCAN": 8.18, "HISS": 7.42, "r²SCAN": 6.5}, "doubts_on_the_cross_section": "A value over 8.7e-14 cm² passes what s-wave scattering allows at 300 K, so it only shows that the capture is very fast.", "direct_multiphonon_cross_section_at_300_K_cm²": {"HSE06": 1e-13, "HISS": 4e-13, "r²SCAN": 7.9e-14}, "its_range_among_the_hybrids_in_decades": 0.6, "in_HSE06": {"coupling_eV_per_u½Å": 0.017, "coupling_taken_at": "F_O–v_O(+2)", "Sommerfeld_factor_at_300_K": 76.0, "coefficient_at_300_K_cm³_per_s": 1.7e-06, "cross_section_cm²": {"150 K": 1.2e-13, "450 K": 1e-13}, "its_activation_energy_near_300_K_eV": 0.0}}, "hole_capture": {"reaction": "F_O–v_O(+2) + h⁺ → F_O–v_O(+3)", "centre": "repulsive", "energy_released_eV": {"HSE06": 3.23, "DD-r²SCAN": 4.78, "HISS": 3.95, "r²SCAN": 2.25}, "barrier_on_the_curves_eV": {"DD-r²SCAN": "not found, as the level stops moving", "HISS": "not found, as the level stops moving", "r²SCAN": 0.0}, "Marcus's_barrier_eV": {"HSE06": 0.0, "DD-r²SCAN": 0.13, "HISS": 0.03, "r²SCAN": 0.03}, "emitted_light_eV": {"HSE06": 0.95, "DD-r²SCAN": 2.4, "HISS": 1.56, "r²SCAN": 0.1}, "its_width_at_0_K_eV": {"HSE06": 0.51, "DD-r²SCAN": 0.51, "HISS": 0.52}, "doubts_on_the_cross_section": "In HSE06 the curves cross close to the minimum at which the coupling was taken, where a coupling that is linear in the move vanishes, so the cross-section may be off tenfold or more, mostly by being too small. A point charge overstates the repulsion of so heavy or weakly screened a carrier.", "direct_multiphonon_cross_section_at_300_K_cm²": {"HSE06": "under 1e-24"}, "in_HSE06": {"coupling_eV_per_u½Å": 0.015, "coupling_taken_at": "F_O–v_O(+2)", "Sommerfeld_factor_at_300_K": 9.7e-17}}, "agreement_between_methods": {"the_level_lies": {"in the gap's lower half": "HSE06, DD-r²SCAN, HISS and r²SCAN"}, "the_lower_barrier_on_the_curves_is": {"the electron's": "HSE06", "the hole's": "r²SCAN"}, "the_electron's_capture_is": {"inverted": "HSE06, DD-r²SCAN, HISS and r²SCAN"}, "the_hole's_capture_is": {"inverted": "HSE06, DD-r²SCAN, HISS and r²SCAN"}, "range_of_λ_among_the_hybrids_as_percent_of_its_mean": 13}, "atoms_in_HSE06": {"orbital_that_takes_the_carrier": "By Löwdin's projections at x = 0.44 and one k-point, which can make like atoms differ, it has 63% on Si4 (mostly s), 8% on O7 (mostly p), 8% on O8 (mostly p) and 7% on O6 (mostly p), and 1% on the half of the atoms that is furthest from the defect.", "bonds_and_near_distances_that_change_most_Å_from_+3_to_+2": ["O8–Si4 1.850 → 3.093", "Si4–Si5 2.479 → 2.881", "O8–Si6 1.753 → 1.610", "O8–Si5 1.753 → 1.613", "Si4–Si1 5.383 → 5.289", "Si4–O7 1.571 → 1.629", "Si4–O6 1.563 → 1.619"], "shortest_distances_between_a_vacancy's_neighbours_Å": ["Si–Si 5.38 → 5.29 (3.06 in the perfect crystal)"], "columns": "atom | place at x = 0, in Å from the defect's middle | move to x = 1, in Å | moments at x = 0 and 1, in μB | Bader charges likewise", "about_those_places": "The cell is periodic, and some of these atoms lie nearer to each other, or to the defect's middle, by their images in the next cell than by these places."}, "curves_in_HSE06": {"columns": "x | Q in u½Å | the cell's energy in eV above its own minimum, of F_O–v_O(+3) | of F_O–v_O(+2). Brackets mark a point that the curve leaves out, as one charge's electrons are changing their state there or before it, and a dash one that wasn't obtained.", "points": ["-0.35 | -3.33 | 2.671 | (5.339)", "-0.28 | -2.67 | 1.457 | (4.177)", "-0.21 | -1.93 | 0.639 | (3.397)", "-0.14 | -1.33 | 0.265 | (3.040)", "0.00 | 0.00 | 0.000 | (2.746)", "0.11 | 1.04 | 0.096 | (2.595)", "0.22 | 2.09 | 0.309 | 2.178", "0.33 | 3.13 | 0.566 | 1.635", "0.44 | 4.17 | 0.825 | 1.138", "0.56 | 5.21 | 1.067 | 0.732", "0.67 | 6.26 | 1.287 | 0.417", "0.78 | 7.30 | 1.494 | 0.190", "0.89 | 8.34 | 1.704 | 0.049", "1.00 | 9.38 | 1.941 | 0.000", "1.19 | 11.16 | 2.489 | 0.162", "1.36 | 12.76 | 3.236 | 0.630", "1.52 | 14.27 | 4.264 | 1.426", "1.68 | 15.79 | 5.667 | 2.622"]}, "host_crystal": {"primitive_cell_Å": ["4.9192 0.0000 0.0000", "-2.4596 4.2602 0.0000", "0.0000 0.0000 5.4160"], "supercell_matrix": [[-2, 1, 0], [-2, -3, 0], [2, 1, 2]], "nearest_image_Å": 13, "means_over_directions_in_r²SCAN": {"optical_permittivity": 2.4, "static_permittivity": 4.5, "mean_longitudinal_optical_phonon_meV": 124}, "masses_of_one_band_and_valley_in_HSE06": {"electron": {"density_of_states": 0.49, "harmonic_mean": 0.49}, "hole": {"density_of_states": 4.2, "harmonic_mean": 3.0}}}, "notes_on_the_results": {"notes_with_values_in_HSE06_unless_they_name_another_method": ["This F_O–v_O(+2) lies 0.43 eV above the lowest that was found at that charge, and so is metastable. The level between the two charges' lowest states is at 2.80 eV from the valence band's edge.", "F_O–v_O(+2) is never the lowest charge (a negative U), by at least 0.83 eV: +3 and +1 are equal at 1.97 eV from the valence band's edge.", "In the search for starts this pair at +3 and +2 lay above its separated parts at every Fermi level, so there it isn't bound, and would last only while they can't move.", "In HSE06, DD-r²SCAN, HISS and r²SCAN the charge correction of F_O–v_O(+3) is large or fits poorly, so the level is less sure.", "In HSE06, DD-r²SCAN, HISS and r²SCAN the charge correction of F_O–v_O(+2) is large or fits poorly, so the level is less sure.", "In HSE06, DD-r²SCAN, HISS and r²SCAN an atom moves by over 0.6 Å, so one straight vibration describes the change only roughly.", "In DD-r²SCAN and HISS the level stops moving along the line before it reaches the valence band. An excited state, which an extended curve may follow, or other motions could still take it there, so this doesn't show that holes are captured slowly.", "In DD-r²SCAN the range of the electron's barrier includes an extension from a point at which two orbitals seem to mix, which tends to be too high.", "In DD-r²SCAN the carrier changes its orbital on the defect between the minima. The curves keep to one orbital, so barriers beyond that change are less sure.", "A level that involves a strongly relaxed state can depend on the cell. "]}, "run_times": ["HSE06 relaxation and search for lower electronic states in our DFT code, 4 runs (143 atoms): 16 to 24 s each on one H100.", "HSE06 in our DFT code: both charges' relaxations, the points of both curves, and the searches for lower electronic states (143 atoms): 139 s on one H100.", "HSE06 relaxation of the perfect supercell, and band edges in the primitive cell, in our DFT code (144 atoms): 15 s on one H200.", "HSE06 electron–phonon couplings with the band edges in our DFT code (143 atoms): 103 s on one H100.", "DD-r²SCAN in our DFT code: both charges' relaxations, the points of both curves, and the searches for lower electronic states (143 atoms): 224 s on one H100.", "DD-r²SCAN relaxation of the perfect supercell, and band edges in the primitive cell, in our DFT code (144 atoms): 16 s on one H200.", "HISS in our DFT code: both charges' relaxations, the points of both curves, and the searches for lower electronic states (143 atoms): 192 s on one H100.", "HISS relaxation of the perfect supercell, and band edges in the primitive cell, in our DFT code (144 atoms): 24 s on one H200.", "r²SCAN in our DFT code: both charges' relaxations, the points of both curves, and the searches for lower electronic states (143 atoms): 748 s on 32 vCPUs (AMD EPYC 9755).", "r²SCAN relaxation of the perfect supercell, and band edges in the primitive cell, in our DFT code (144 atoms): 10 s on 32 vCPUs (AMD EPYC)."]}